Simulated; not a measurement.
{"material": "amorphous As₄₂S₅₈", "family": "infrared chalcogenide glasses", "design": {"base": "As", "second": "S", "second_percent": 58, "third": null, "third_percent": 0, "fourth": null, "fourth_percent": 0}, "nominal_atomic_percent": {"As": 42.0, "S": 58.0}, "method": "One cell of this glass, which learned potentials quenched from the melt and DFT then relaxed. One cell's values scatter about the glass's. The melts were cooled under a load, which was chosen to bring six trial glasses near their measured densities. So fast a quench leaves more disorder than a real glass has, and the composition may really crystallise or unmix. VASP then calculated the cells in r²SCAN+rVV10 at one k-point, without spin. A cell counts as relaxed if no force is over 0.15 eV/Å. A learned potential proposes how the ions follow a strain or a field, and directions in which it slides are pinned. That can leave one cell's modulus a fifth too high. The moduli are Voigt's averages, an upper bound. Neighbours are counted within 0.4 Å of the sum of their covalent radii but not across four-membered rings, and their means are over the atoms. The mean bond length averages each kind of bond's median. The formation energy is from the elements' crystals and molecules, whose runs had their own cutoff and k-meshes, with no correction. The electrons' responses are plain r²SCAN's. The spectrum is of independent electrons on a finer mesh, with the empty bands raised by HSE06's shift. Tauc's line is fitted where α is 100,000 to 400,000 per cm. The index is at 1550 nm, from that spectrum alone. The index leaves out the defects' absorption, below the Tauc gap or under 0.25 eV in r²SCAN. A nearly gapless cell's index can be a fifth from the others'.", "check_against_measurements": {"summary": "Against measurements on chalcogenide films and glasses, this method's mean error, and its root-mean-square error in a change, were: density 3% low and 4% (32 cases, and 1 with no value); Young's modulus 14% low and 20% (32 cases); index 7% high and 11% (18 cases); dielectric constant κ 4% high and 24% (8 cases, and 2 with no value); Tauc gap 22% low and 29% (27 cases). Over amorphous materials of all sorts, they were 1% high and 2% for 50 bond lengths, and 1% high and 13% for 53 coordination numbers. Between like materials the Tauc gap did no better than predicting no change. There were too few cases to judge dielectric constant κ. No formation energy or thermal conductivity was compared.", "properties": {"density": {"bar": "met", "least_change_taken_as_resolved": "10%"}, "Young's modulus": {"bar": "missed, with an error in a change of 20%, against a bar of 13% and 44% for predicting no change", "least_change_taken_as_resolved": "22%"}, "refractive index": {"bar": "missed, with an error in a change of 11%, against a bar of 3.5% and 22% for predicting no change", "least_change_taken_as_resolved": "13%"}, "mean bond length": {"bar": "missed, with an error in a change of 2.7% among films, against a bar of 2% and 22% for predicting no change", "least_change_taken_as_resolved": "4%"}, "mean coordination number": {"bar": "missed, with an error in a change of 13% (15% among films), against a bar of 10% and 69% for predicting no change", "least_change_taken_as_resolved": "17%"}}, "failed": {"Tauc gap, between like materials": "an error in a change of 29%, against a bar of 9% and 24% for predicting no change"}}, "atoms_in_the_cell": {"As": 42, "S": 58}, "density_g_per_cm3": 3.192, "youngs_modulus_gpa": 12.977, "mean_coordination": 2.42, "mean_bond_length_angstrom": 2.292, "formation_energy_ev_per_atom": -0.074, "static_dielectric_constant": 8.736, "refractive_index": 2.495, "tauc_gap_ev": 2.09, "bulk_modulus_gpa": 11.537, "shear_modulus_gpa": 4.943, "electronic_dielectric_constant": 6.066, "hse06_gap_between_levels_at_gamma_ev": 2.036, "failures": [], "structure_from_the_learned_potential": {"cubic_cell_side_angstrom": 13.773, "positions_angstrom": {"As": [[1.807, 0.774, 10.192], [4.011, 3.594, 9.935], [10.574, 11.589, 12.255], [5.831, 12.29, 9.69], [8.715, 10.938, 3.608], [9.69, 8.787, 10.347], [5.655, 5.969, 4.874], [12.054, 5.196, 13.618], [2.964, 11.404, 1.954], [3.529, 1.219, 2.472], [13.113, 8.395, 4.018], [6.175, 2.058, 7.606], [8.326, 4.887, 2.971], [1.386, 6.338, 5.656], [2.186, 10.318, 4.05], [1.768, 6.168, 9.132], [8.667, 2.407, 12.191], [6.628, 5.15, 13.685], [4.405, 10.142, 7.805], [0.25, 12.891, 5.575], [11.957, 2.891, 5.033], [5.537, 8.911, 13.314], [3.764, 6.783, 10.67], [6.686, 1.777, 1.07], [6.207, 2.654, 4.53], [12.304, 3.038, 11.262], [0.345, 9.648, 6.858], [13.071, 1.741, 7.818], [8.279, 5.667, 9.464], [2.57, 4.232, 4.988], [13.053, 8.492, 9.632], [0.916, 3.817, 3.104], [4.503, 8.189, 4.849], [2.18, 12.962, 12.918], [9.059, 13.729, 10.26], [9.982, 7.874, 2.65], [11.214, 12.705, 2.779], [6.348, 11.696, 1.001], [2.361, 7.43, 13.49], [9.375, 7.538, 7.131], [12.335, 1.676, 0.835], [13.488, 10.676, 11.841]], "S": [[2.34, 11.996, 5.575], [10.008, 9.262, 4.456], [7.181, 1.094, 3.163], [1.22, 7.207, 3.569], [12.851, 11.503, 6.993], [10.37, 6.175, 8.687], [8.734, 10.574, 11.398], [1.83, 3.902, 9.296], [5.739, 3.776, 1.493], [6.811, 3.791, 11.884], [1.128, 0.672, 7.013], [7.34, 6.622, 7.629], [9.816, 12.658, 4.576], [11.467, 1.07, 6.32], [12.157, 7.971, 2.033], [7.662, 0.295, 12.002], [1.242, 9.447, 8.943], [2.238, 2.879, 1.557], [3.918, 5.293, 3.54], [5.837, 9.515, 6.117], [13.765, 3.991, 12.746], [13.652, 1.933, 3.857], [7.788, 2.786, 6.159], [11.518, 3.71, 1.454], [4.026, 1.333, 9.818], [3.191, 7.424, 6.538], [6.917, 6.649, 3.127], [3.306, 5.572, 12.514], [4.931, 1.331, 5.848], [1.582, 1.317, 12.375], [8.035, 7.341, 11.004], [9.188, 9.495, 8.266], [10.75, 4.634, 11.801], [9.783, 11.306, 1.642], [12.04, 11.835, 10.513], [11.536, 1.274, 12.472], [13.13, 3.784, 6.774], [9.136, 2.251, 9.94], [7.734, 12.972, 8.592], [4.976, 11.722, 2.856], [5.848, 9.999, 9.548], [0.024, 6.532, 10.497], [7.068, 9.513, 1.12], [0.178, 12.078, 13.559], [12.56, 8.086, 7.441], [3.979, 8.202, 1.074], [10.169, 5.924, 3.805], [11.732, 9.763, 12.96], [1.9, 13.443, 2.208], [8.753, 5.171, 0.734], [4.706, 0.753, 0.571], [10.499, 0.908, 1.949], [5.012, 11.113, 13.036], [2.226, 12.376, 10.659], [4.646, 12.4, 7.772], [5.189, 4.108, 8.065], [0.053, 10.463, 3.354], [2.847, 8.649, 11.614]]}}, "structure_relaxed_by_dft": {"cubic_cell_side_angstrom": 13.759, "positions_angstrom": {"As": [[2.056, 1.024, 10.096], [4.15, 3.743, 9.816], [10.48, 11.732, 12.08], [5.889, 12.248, 9.641], [8.668, 10.972, 3.814], [9.67, 8.643, 10.438], [5.597, 5.833, 4.92], [11.5, 5.03, 0.265], [3.043, 11.482, 2.016], [3.615, 1.316, 2.482], [13.117, 8.404, 4.015], [6.302, 2.084, 7.524], [8.28, 4.991, 2.823], [1.239, 6.224, 5.623], [2.274, 10.277, 4.058], [1.814, 6.194, 9.186], [8.733, 2.429, 12.061], [6.574, 5.25, 13.497], [4.358, 10.074, 7.829], [0.171, 12.743, 5.62], [11.865, 2.723, 5.174], [5.385, 8.899, 13.334], [3.829, 6.714, 10.749], [6.724, 1.877, 0.93], [6.331, 2.638, 4.425], [12.468, 3.401, 11.421], [0.411, 9.549, 6.965], [13.084, 1.644, 7.935], [8.236, 5.675, 9.27], [2.451, 4.113, 5.032], [13.114, 8.441, 9.813], [0.795, 3.688, 3.144], [4.349, 7.998, 4.817], [2.142, 13.352, 12.905], [9.081, 0.004, 10.098], [9.885, 7.973, 2.842], [11.226, 12.349, 2.463], [6.369, 11.673, 0.905], [2.262, 7.349, 13.513], [9.798, 7.482, 7.168], [12.156, 1.532, 0.642], [13.486, 10.883, 11.969]], "S": [[2.276, 11.847, 5.688], [9.998, 9.289, 4.693], [7.355, 1.181, 2.983], [1.167, 7.112, 3.543], [12.713, 11.282, 6.907], [10.455, 6.088, 8.87], [8.713, 10.515, 11.365], [1.957, 3.92, 9.119], [5.799, 3.886, 1.386], [6.863, 3.833, 11.786], [1.076, 0.412, 7.182], [7.635, 6.702, 7.349], [9.959, 12.727, 4.364], [11.488, 0.888, 6.495], [12.029, 8.106, 2.089], [7.716, 0.332, 11.875], [1.231, 9.561, 9.111], [2.156, 2.859, 1.579], [3.85, 5.116, 3.563], [5.581, 9.529, 5.971], [13.492, 4.102, 13.321], [13.514, 1.776, 3.885], [7.925, 2.738, 6.055], [10.767, 3.192, 1.356], [4.326, 1.484, 9.948], [3.018, 7.329, 6.545], [6.808, 6.673, 3.219], [3.221, 5.487, 12.543], [5.056, 1.31, 5.765], [1.61, 1.714, 12.202], [7.837, 7.331, 10.827], [9.482, 9.425, 8.324], [10.677, 4.762, 11.896], [9.594, 10.929, 1.721], [12.071, 11.767, 10.417], [11.625, 1.406, 12.179], [13.173, 3.645, 6.802], [9.223, 2.299, 9.819], [7.712, 13.011, 8.455], [5.08, 11.802, 2.846], [5.967, 9.986, 9.437], [0.162, 6.492, 10.681], [6.98, 9.483, 1.098], [0.146, 12.475, 13.556], [12.769, 7.864, 7.644], [3.858, 8.186, 1.144], [10.118, 5.914, 3.789], [11.705, 10.139, 13.177], [2.005, 13.502, 2.411], [8.655, 5.699, 0.654], [4.748, 0.824, 0.544], [10.401, 0.14, 1.085], [4.881, 11.107, 13.046], [2.255, 12.611, 10.729], [4.529, 12.343, 7.832], [5.335, 4.188, 7.958], [0.194, 10.393, 3.246], [2.863, 8.578, 11.683]]}}, "run_times": ["melt and quench on a learned NEP in LAMMPS, and an anneal on PET-MAD-S 1.6, 6 runs (100 atoms): 1,197 to 1,310 s each on 4 vCPUs (AMD EPYC).", "r²SCAN+rVV10 relaxation in VASP, 6 runs (100 atoms): 362 to 1,399 s each on 16 vCPUs (AMD EPYC).", "r²SCAN response to a field in VASP, 3 runs (100 atoms): 997 to 2,567 s each on 16 vCPUs (AMD EPYC, Intel Xeon).", "r²SCAN+rVV10 force constants in VASP, 3 runs (100 atoms): 519 to 816 s each on 16 vCPUs (AMD EPYC, Intel Xeon).", "r²SCAN+rVV10 elastic constants in VASP, 5 runs (100 atoms): 612 to 1,649 s each on 16 vCPUs (AMD EPYC, Intel Xeon).", "HSE06 levels in VASP, 4 runs (100 atoms): 200 to 264 s each on 16 vCPUs (AMD EPYC).", "r²SCAN optical spectrum in VASP, 4 runs (100 atoms): 609 to 821 s each on 16 vCPUs (AMD EPYC).", "r²SCAN response to a field in VASP, with no result: 67 s on 16 vCPUs (Intel Xeon).", "r²SCAN+rVV10 elastic constants in VASP, with no result: 1,173 s on 16 vCPUs (AMD EPYC)."]}